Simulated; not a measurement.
{"fragment": "CH3Cl", "formula": "CH3Cl", "face": "Cu(111)", "about": "Part of a network of reactions for the thermal atomic layer deposition of Cu on itself. The slab was cut from the crystal at rev-vdW-DF2's lattice (a = 3.608 Å), and is 6.2 Å thick, with its lowest 50% of atoms held. In rev-vdW-DF2's tests of this slab with Cl, CO and an adatom, a finer k-mesh than the energies' moved an energy of adsorption by up to 0.02 eV (1.4%), a wider cell (where the site was the same) by 0.03 eV (2.2%), and more held layers by 0.04 eV (3.0%), where the percentages are of those energies' mean size.", "method": "Plane-wave PAW DFT. rev-vdW-DF2 made the structures and vibrations, from starts that learned potentials proposed, and r²SCAN+rVV10, optB88-vdW and RPBE are single points on those structures. optB88-vdW is close kin to rev-vdW-DF2, so their agreement shows little, and RPBE has no dispersion, so it binds large fragments too weakly. A star marks what is adsorbed. Each fragment is alone in its cell on a clean face, where a film that grows is crowded and rough. Energies are electronic, with no zero-point energy unless they say so. The slab is Cu64, with its lowest 32 atoms held, in a cell of 0.90 nm² by 25 Å, with a dipole correction. Its k-mesh is 2×2 shifted for structures and 4×4 shifted for energies, which are extrapolated from a Gaussian smearing of 0.2 eV. Each energy had a search for lower electronic states. rev-vdW-DF2's also tested for a magnet, and the other methods have spin only where it found one. Free molecules and solids were relaxed in rev-vdW-DF2 too, in cells and meshes of their own, and each method has one cutoff for them and the slab. Atoms count as bonded within 1.22 times the sum of their covalent radii plus 0.1 Å, and hollows of different stacking aren't told apart. Wavenumbers are with the slab held still, so by the reduced mass the stretch of a bond to one of its atoms is too low, by up to about half where that atom is much the lighter.", "search": "The learned potential PET-MAD relaxed 40 starts, which were made by docking it at random sites. It then tried 16 changes to the lowest. Another learned potential relaxed 96 more starts. DFT relaxed 5 of the proposed structures.", "known_errors": ["Against 9 binding energies of H, O and small molecules on Ru, Rh and Ir, derived from measurements, the mean absolute error was 0.33 eV (29% of the mean size) in rev-vdW-DF2, 0.49 (43%) in r²SCAN+rVV10, 0.33 (29%) in optB88-vdW and 0.29 (25%) in RPBE. In rev-vdW-DF2, all of them were too strong. RPBE's error is mostly that of NH₃ and two alkanes, which it binds too weakly or not at all. In rev-vdW-DF2, 7 differences between them of over 0.2 eV (0.61 on average) were 25% off, and 100% had the right sign. So rev-vdW-DF2 missed our pass mark (0.2 eV and 25%, with differences under 50% off and 85% right in sign). Trends between faces are barely tested. No measured case had a halogen, a precursor or a large ligand, or was on Mo or a compound.", "A random 75 early fragments were searched again, about three times as hard and from another seed. In rev-vdW-DF2 that found a state over 0.1 eV lower (3% of a mean formation energy) in 6 of them, by at most 0.8 eV. The larger ones among them had had about 50 to 65 starts on PET-MAD, where later ones have 112."], "adsorption_energy_eV": {"reaction": "CH3Cl(g) → CH3Cl*", "rev-vdW-DF2": -0.32, "r²SCAN+rVV10": -0.46, "optB88-vdW": -0.37, "RPBE": 0.21, "range": "0.67 eV, 197% of their mean size (0.14 eV without RPBE)", "signs": "differ, but only by RPBE's"}, "formation_energy_eV": {"reaction": "CH4(g) + HCl(g) → CH3Cl* + H2(g)", "rev-vdW-DF2": 0.52, "r²SCAN+rVV10": 0.49, "optB88-vdW": 0.45, "RPBE": 1.14, "range": "0.69 eV, 106% of their mean size (0.07 eV without RPBE)", "signs": "agree"}, "desorption": {"about": "Whole, by detailed balance with an ideal gas, assuming that every collision sticks with no barrier, on 15 sites a nm². It may react sooner. The adsorbate's atoms vibrate harmonically on a rigid slab, with imaginary modes and those under 50 cm⁻¹ raised to that, which understates the entropy of what is loosely bound.", "°C": [200, 300, 400], "rev-vdW-DF2_zero_point_change_on_adsorbing_eV": 0.02, "free_energy_of_adsorption_at_10_Pa_eV": {"rev-vdW-DF2": [0.72, 0.92, 1.12], "r²SCAN+rVV10": [0.58, 0.78, 0.98], "optB88-vdW": [0.66, 0.86, 1.06]}, "log10_rate_constant_per_s": {"rev-vdW-DF2": [11.7, 12.1, 12.3], "r²SCAN+rVV10": [10.2, 10.9, 11.3], "optB88-vdW": [11.1, 11.6, 11.9], "range": [1.5, 1.2, 1.0]}, "unbound_at_this_structure_or_too_weakly_bound_for_a_rate_in": ["RPBE"]}, "in_rev-vdW-DF2": {"bonded": "Cl to 1 Cu", "bonds_to_the_slab_Å": {"Cl5–Cu(s)": [2.62]}, "own_bonds_Å": {"C1–H2": 1.09, "C1–H3": 1.09, "C1–H4": 1.09, "C1–Cl5": 1.81}, "bader_charge_e": 0.01, "bader_charges_e": {"C1": 0.11, "H2": 0.06, "H3": 0.06, "H4": 0.06, "Cl5": -0.27}, "work_function_eV": {"clean": 5.02, "with_it": 4.3}, "d_band_centre_of_the_bonded_atoms_when_clean_eV": -2.44, "largest_move_of_a_slab_atom_Å": 0.07, "wavenumbers_cm-1": "27 32 44 77 103 111 664 987 991 1315 1413 1415 2967 3068 3084", "structure_Å": "C1 0.00 0.00 3.34; H2 -0.08 0.02 4.43; H3 0.95 0.41 3.00; H4 -0.15 -1.01 2.94; Cl5 -1.32 1.05 2.69; Cu(s) -1.19 0.94 0.07"}, "run_times": ["a search for a fragment's poses with the learned potential PET-MAD (69 atoms): 128 s on 16 vCPUs (Intel Xeon).", "relaxations with a learned potential, and not DFT (69 atoms): 12 s on one shared H100.", "rev-vdW-DF2 relaxation of a slab, 6 runs (64 to 69 atoms): 33 to 815 s each on 16 vCPUs (AMD EPYC, Intel Xeon).", "rev-vdW-DF2 single point on a slab, with a search for lower electronic states, 3 runs (64 to 69 atoms): 22 to 694 s each on 16 vCPUs (AMD EPYC).", "r²SCAN+rVV10 single point on a slab, with a search for lower electronic states, 2 runs (64 to 69 atoms): 210 to 438 s each on 16 vCPUs (AMD EPYC, Intel Xeon).", "optB88-vdW single point on a slab, with a search for lower electronic states, 2 runs (64 to 69 atoms): 73 to 106 s each on 16 vCPUs (Intel Xeon).", "RPBE single point on a slab, with a search for lower electronic states, 2 runs (64 to 69 atoms): 50 to 52 s each on 16 vCPUs (AMD EPYC).", "rev-vdW-DF2 force constants of an adsorbate by finite differences in the DFT code (69 atoms): 1,131 s on 16 vCPUs (Intel Xeon)."]}